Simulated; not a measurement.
{"formula": "PbVO3Cl", "space_group": "Pnma", "property": "relaxed structure and formation energy", "method": {"name": "r²SCAN+rVV10", "program": "dft", "known_error": "On layered crystals in our tests, it missed measured formation enthalpies by 0.08 eV per atom and volumes by 1.9% on average. Its competing phases and elements may have used any of our builds. Put on one zero, their energies agreed within 0.13 meV per atom in nine of ten, but about one magnetic run in fifty ended in another state."}, "notes": ["A learned potential took the relaxation's first steps, and DFT finished it. No distortion of lower symmetry was looked for, except any that an order of spins or orbitals brings, so the crystal may be unstable against one.", "The values with spin–orbit coupling rest on a further run, with no atom moved. All the others leave it out. In our tests on four compounds of Pb, formation energies lay 0.12 eV per atom below measured enthalpies on average without the coupling, and 0.03 below with it.", "The hull is built from a list of measured and predicted phases of these elements, in the same method. Most of those were relaxed by a learned potential and then loosely by DFT, which in a few left the potential's cell as it was.", "In our tests the cohesive energies of 22 transition metals missed by 0.4 eV per atom on average, and a compound carries its elements' errors in proportion.", "Without spin–orbit coupling, which lowers free atoms of Tl, Pb, Bi and Po, the cohesive energy is too high.", "A label such as O1 counts that element's sites, in the structure's order.", "The formation energy is relative to fcc Pb, bcc V, O₂ molecules and Cl₂ molecules.", "Our list of phases has no other structure of this formula, so none was compared.", "In our tests on thirteen oxides of pentavalent V, the gap in r²SCAN was from 13% narrower than the measured one to 30% wider, and more often wider."], "values": {"formation_energy_eV_per_atom": -2.136, "energy_above_hull_meV_per_atom": 0, "cohesive_energy_eV_per_atom": 5.12, "band_gap_eV": 2.29, "gap_is_direct": false, "least_direct_gap_eV": 2.39, "density_g_per_cm3": 6.08, "volume_Å3_per_atom": 15.55, "magnetic_order": "none", "formation_energy_with_spin_orbit_eV_per_atom": -2.08, "band_gap_with_spin_orbit_eV": 2.26, "least_direct_gap_with_spin_orbit_eV": 2.37, "dimensions_of_bonding": 2, "is_polar": false, "nearest_neighbours_Å": {"V–O": 1.61, "Pb–O": 2.53, "Pb–Cl": 2.82}, "neighbours": {"Pb": "3 O (2 at 2.53 and 1 at 2.67 Å) and 4 Cl (1 at 2.82, 2 at 2.94 and 1 at 3.28 Å) [4 more O at 3.13 to 3.34 Å]", "V": "5 O (1 at 1.61, 2 at 1.82 and 2 at 1.91 Å) [VO₅ square pyramid]", "O1": "1 V at 1.61 Å and 1 Pb at 2.67 Å (V–O–Pb 143°)", "O2": "2 V at 1.82 and 1.91 Å (100° apart) and 1 Pb at 2.53 Å", "Cl": "4 Pb (1 at 2.82, 2 at 2.94 and 1 at 3.28 Å)"}, "shortest_distances_of_other_pairs_Å": {"V–V": 2.86, "Pb–V": 3.6}, "lowest_mixture_of_other_formulas": [{"formula": "PbV2O6", "space_group": "R-3", "share_of_atoms": 0.75, "formation_energy_eV_per_atom": -2.34, "structure_is_by_analogy": true}, {"formula": "PbCl2", "space_group": "Pnma", "share_of_atoms": 0.25, "formation_energy_eV_per_atom": -1.464, "structure_is_from": "the Materials Project"}], "energy_above_that_mixture_meV_per_atom": -15}, "measured": ["Measured at 153 K: a = 10.022 Å, b = 5.287 Å and c = 7.171 Å (Sahin and Emirdag-Eanes, Zeitschrift für Kristallographie - New Crystal Structures 222, 159, 2007; COD 8102966). The relaxed volume is 1.8% smaller. In the measured cell, the relaxed fractional coordinates put every atom within 0.09 Å of its measured place.", "Measured: band gap 2.25 eV (powder, diffuse reflectance)."], "structure": {"cell": {"a": 10.026, "b": 5.247, "c": 7.093}, "sites": [["Pb", "4c", 0.1743, 0.25, 0.1051], ["V", "4c", 0.0287, 0.25, 0.5684], ["O", "4c", 0.1405, 0.25, 0.7313], ["O", "8d", 0.0894, 0.0061, 0.3875], ["Cl", "4c", 0.3951, 0.25, 0.4461]], "relaxed_in": "r²SCAN+rVV10", "before_relaxation": {"source": "a calculated one from the Materials Project", "space_group": "Pnma", "cell": {"a": 10.57, "b": 5.359, "c": 7.312}, "sites": [["Pb", "4c", 0.1576, 0.25, 0.1106], ["V", "4c", 0.028, 0.25, 0.567], ["O", "4c", 0.1349, 0.25, 0.7303], ["O", "8d", 0.085, 0.008, 0.3872], ["Cl", "4c", 0.3948, 0.25, 0.4495]]}}, "notes_on_the_results": {"notes": ["Through its 3 O and 4 Cl, Pb shares edges with 2 Pb and 1 V, and corners with 8 Pb and 3 V. Through its 5 O, V shares edges with 1 Pb and 2 V, and corners with 3 Pb.", "The strongest bonds, judged by their lengths, form layers, and the shortest contact between those is Pb–O at 3.13 Å.", "No moments survive from a start with parallel spins.", "The band gap is indirect, from a point near k = (0.13, 0, 0) to the zone-boundary point k = (0.5, 0, 0.5). The least direct gap lies at Γ. Here k is in the reciprocal axes of the conventional cell."]}, "run_times": {"relaxation_and_ground_state": ["r²SCAN+rVV10 single point (24 atoms, 36 k-points, spin-polarised): 12 s on 16 vCPUs (AMD EPYC).", "r²SCAN+rVV10 single point (24 atoms, 16 k-points): 14 s on 4 vCPUs (AMD EPYC).", "r²SCAN+rVV10 relaxation, 2 runs (24 atoms): 12 s (108 k-points, 2 steps) and 19 s (36 k-points, 9 steps) on 16 vCPUs (AMD EPYC).", "r²SCAN+rVV10 single point with band energies, 3 runs (24 atoms, 36 k-points): from 8 s (bands at 16 k-points) to 16 s (bands at 46 k-points) on 16 vCPUs (AMD EPYC), summing to 38 s.", "r²SCAN+rVV10+SOC single point with band energies (24 atoms, 16 k-points, bands at 14 k-points): 18 s on 16 vCPUs (AMD EPYC).", "Together these used 27 vCPU-minutes."]}}